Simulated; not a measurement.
{"formula": "BaAs2", "space_group": "P2_1/c", "property": "point defect", "of": {"defect": "Ba vacancy", "site": ["Ba", "2a", 0, 0, 0]}, "method": {"name": "r²SCAN+rVV10 supercell at one k-point, searched from several starting structures in PBEsol, corrected for its size, and set against HSE06's band edges", "program": "VASP 6.6.1, with our DFT code for the band edges and the permittivity, and pydefect 0.10.1 for the correction"}, "notes": ["Charges from +2 to −2 were calculated, in a supercell of 54 atoms whose images lie 10.5 Å apart. There, at one mean-value k-point, away from Γ, VASP relaxed 16 defect structures with PBEsol, and then, with r²SCAN+rVV10, the best at each charge that the defect held. A relaxation stops, often at its first step in the second functional, once it is predicted to gain under 4 meV more in the first or 8 meV in the second, and that gain is counted. One that runs out of steps may have up to 50 meV left. The size correction (after Kumagai and Oba) uses a static permittivity taken as 16 to 21 by axis. In our DFT code's perturbation theory with r²SCAN a polar vibration is imaginary, at 21i cm⁻¹, so the crystal has no static permittivity of its own, and that vibration is taken as real and very soft.", "Two or more of the vacancy's holes can bond the anions around it in many ways, and the search began from few of those. In our tests on cations' vacancies a wider one lowered some states by over 1 eV, and changed the stable charges of 25 of 38, mostly by adding a positive one low in the gap. So at the charges that hold that many holes the energy may be too high, and a stable charge or a level may be missing or wrong. Whether a charge more positive than −1 is stable isn't known, since that turns on an energy that this method can't give."], "caution": "Some of these results are doubtful; see the notes after them.", "values": {"host_band_gap_eV": 0.92, "stable_charges": null, "transition_levels": [{"charges": "-1/-2", "above_valence_band_eV": null, "below_conduction_band_eV": null}], "formation_energy_with_fermi_level_at_valence_band_top_eV": {"-1": null, "-2": 2.0}, "formation_energy_with_fermi_level_in_mid_gap_eV": 1.08, "growth_for_these_energies": {"favours_the_defect": "most", "chemical_potentials_from_elements_at_0_K_eV": {"Ba": -2.55}, "in_equilibrium_with": ["solid Ba₃As₄ (structure by analogy)", "solid BaAs₃ from the Materials Project"]}}, "structure": {"cell": {"a": 6.603, "b": 12.655, "c": 8.099, "beta": 127.42}, "sites": [["Ba", "2a", 0, 0, 0], ["Ba", "4e", 0.2779, 0.1679, 0.6729], ["As", "4e", 0.1598, 0.7011, 0.3409], ["As", "4e", 0.3217, 0.6195, 0.9584], ["As", "4e", 0.4427, 0.5959, 0.3134]], "relaxed_in": "r²SCAN+rVV10", "starting_structure": "a guess, made by putting other elements into another crystal's structure, and relaxing or resizing it with learned potentials"}, "ground_state": {"method": "r²SCAN+rVV10", "program": "our DFT code", "energy_above_hull_meV_per_atom": 1, "magnetic_order": "none"}, "notes_on_the_results": {"notes": ["The perfect crystal gains by a distortion that a defect or a carrier set off in another calculation, so it is probably unstable at 0 K, and these numbers are for the undistorted form.", "Aligned by the mean electrostatic potential, HSE06's valence-band top lies 0.19 eV below r²SCAN+rVV10's, and its conduction-band bottom 0.16 eV above r²SCAN+rVV10's, whose gap is 0.57 eV with the supercell's settings. Unless it is said below, a deep level stays put while those edges move, so its depth changes by that edge's shift.", "The level (−1/−2) isn't settled: at a charge of −1, its hole might trap itself in so polar a crystal, and no distortion that would trap it was calculated. At a charge of 0 the hole has a wide orbital made of the band's own states, so that hole's energy is counted from the valence-band top, and moves with it from r²SCAN to HSE06.", "At a charge of 0, its 6 nearest As (at first 3.25 to 3.32 Å away) move by up to 0.1 Å outwards and 0.3 Å inwards. At a charge of −2, its 6 nearest As (at first 3.25 to 3.32 Å away) move about 0.1 Å inwards.", "These energies put the crystal 1 meV per atom above its competing phases of other formulas, which is within the functional's error, so it is taken as level with them, which narrows the chemical potentials' range or fixes them.", "At a charge of −2 at least one starting structure didn't settle, or rearranged the whole cell, and is left out. It didn't settle on every site, so a lower one may have been missed.", "These further numbers aren't settled. A state at a charge of −1 isn't counted, since a carrier might trap itself more deeply. If it is counted, then by r²SCAN+rVV10's own states, at 0, −1 and −2, (0/−1) lies 0.05 eV above the valence-band top, and (−1/−2) lies 0.22 eV above the valence-band top. A carrier in a wide orbital is counted from its band edge there, and moves with it from r²SCAN to HSE06. The energy of so spread a hole depends on the cell. At its one k-point, the perfect crystal's highest filled level lies 0.13 eV below the valence-band top.", "These numbers aren't settled, and are only for information. The charges that came out stable are 0 and −2. With the Fermi level at the valence-band top, the formation energy came out at 1.73 eV at a charge of 0 and 1.89 eV or less at −1. A bound isn't a run's energy, but that of the next charge with a weakly bound carrier added. Counted from the valence-band top, the runs put the level (0/−2) at 0.13 eV.", "Another form of this crystal is 4 meV per atom lower, so this one may be unstable to a distortion that this supercell can't hold.", "The remaining notes are on the crystal's structure and ground state.", "At its size, the gap in r²SCAN+rVV10 is typically 20 to 40% too narrow, by our tests, and can be under half the real one."], "on_the_method": {"known_error": "This sort of defect wasn't checked systematically, but donors' levels deeper than 0.1 eV were 0.4 eV from measured ones on average, and anion vacancies' 0.6 eV; formation energies were 0.5 eV off for Schottky and Frenkel pairs, nearly all in halides, and a like calculation of neutral oxygen vacancies was 0.8 eV off."}}, "run_times": {"this_property": ["Our DFT code, r²SCAN single point (18 atoms, 18 k-points): 16 s on 4 vCPUs (AMD EPYC).", "Our DFT code, r²SCAN single point (18 atoms, 80 k-points): 15 s on 16 vCPUs (AMD EPYC).", "Our DFT code, r²SCAN single point with band energies, 2 runs (18 atoms, 48 k-points): 17 s (bands at 15 k-points) and 42 s (bands at 108 k-points) on 16 vCPUs (AMD EPYC).", "Our DFT code, r²SCAN single point with band energies (18 atoms, 40 k-points, bands at 4 k-points): 28 s on 4 vCPUs (AMD EPYC).", "Our DFT code, HSE06 single point with band energies (18 atoms, 32 k-points, bands at 3 k-points): 5.4 min on 32 vCPUs (AMD EPYC).", "Our DFT code, r²SCAN DFPT Γ-point phonons, permittivity and Born charges with their ground state (18 atoms, 80 k-points, further k-points of its own for the field's response): 7.2 min on 16 vCPUs (AMD EPYC).", "Our DFT code, r²SCAN DFPT Γ-point phonons with their ground state (18 atoms, 288 k-points): 7.3 min on 16 vCPUs (AMD EPYC).", "pydefect, finite-size charge corrections, 13 runs: 2 to 3 s each on 4 vCPUs (Intel Xeon), summing to 27 s.", "Its runs, timed or not, include those on the perfect crystal, and any on an element, but not those behind its hull of competing phases."]}}